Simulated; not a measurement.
{"formula": "YMg7Zn5", "space_group": "Imm2", "property": "relaxed structure and formation energy", "method": {"name": "r²SCAN", "program": "dft", "known_error": "On alloys and other crystals with few anions or none in our tests, it missed measured formation enthalpies by 0.05 eV per atom and volumes by 1.5% on average. Its competing phases and elements may have used any of our builds. Put on one zero, their energies agreed within 0.13 meV per atom in nine of ten, but about one magnetic run in fifty ended in another state."}, "notes": ["A learned potential took the relaxation's first steps, and DFT finished it. No distortion of lower symmetry was looked for, except any that an order of spins or orbitals brings, so the crystal may be unstable against one.", "The hull is built from a list of measured and predicted phases of these elements, in the same method. Most of those were relaxed by a learned potential and then loosely by DFT, which in a few left the potential's cell as it was.", "In our tests the cohesive energies of 22 transition metals missed by 0.4 eV per atom on average, and a compound carries its elements' errors in proportion.", "The states at the Fermi level are averaged over about 0.1 eV.", "A label such as Mg1 counts that element's sites, in the structure's order.", "The formation energy is relative to hcp Y (ferromagnetic in r²SCAN, unlike the real metal; the moments lower that metal by about 40 meV per Y atom), hcp Mg and hcp Zn.", "Our list of phases has no other structure of this formula, so none was compared."], "values": {"formation_energy_eV_per_atom": -0.161, "energy_above_hull_meV_per_atom": 11, "cohesive_energy_eV_per_atom": 1.96, "band_gap_eV": 0.0, "states_at_fermi_level_per_eV_per_atom": 0.28, "unenhanced_sommerfeld_coefficient_mJ_per_K2_per_mol_of_atoms": 0.65, "density_g_per_cm3": 3.95, "volume_Å3_per_atom": 18.96, "magnetic_order": "none", "dimensions_of_bonding": 3, "is_polar": true, "nearest_neighbours_Å": {"Zn–Zn": 2.7, "Mg–Zn": 2.76, "Y–Mg": 3.27}, "neighbours": {"Y": "10 Mg at 3.27 to 3.47 Å and 10 Zn (2 at 3.36, 4 at 3.56 and 4 at 3.72 Å)", "Mg1": "6 Zn (4 at 2.84 and 2 at 2.98 Å), 7 Mg (1 at 2.95, 2 at 3.18 and 4 at 3.39 Å) and 1 Y at 3.27 Å", "Mg2": "4 Zn at 2.93 Å, 9 Mg at 2.95 to 3.41 Å and 1 Y at 3.39 Å", "Mg3": "4 Zn at 2.80 Å, 6 Mg (2 at 2.90, 2 at 2.96 and 2 at 3.08 Å) and 2 Y at 3.47 Å [distorted icosahedron]", "Mg4": "5 Zn (2 at 2.76 and 3 at 2.82 Å), 5 Mg at 2.90 to 3.18 Å and 2 Y at 3.33 Å [distorted icosahedron]", "Mg5": "5 Zn (2 at 2.86, 2 at 2.96 and 1 at 3.07 Å), 8 Mg at 2.90 to 3.41 Å and 1 Y at 3.30 Å", "Zn1": "4 Zn at 2.70 Å, 6 Mg (2 at 2.82, 2 at 2.98 and 2 at 3.07 Å) and 2 Y at 3.36 Å [distorted icosahedron]", "Zn2": "3 Zn at 2.70 Å, 7 Mg at 2.76 to 2.96 Å and 2 Y at 3.56 and 3.72 Å [icosahedron]"}, "lowest_mixture_of_other_formulas": [{"formula": "YMgZn5", "space_group": "Pnma", "share_of_atoms": 0.538, "formation_energy_eV_per_atom": -0.318, "structure_is_by_analogy": true}, {"formula": "Mg", "share_of_atoms": 0.462}], "energy_above_that_mixture_meV_per_atom": 11}, "structure": {"cell": {"a": 5.395, "b": 9.5, "c": 9.617}, "sites": [["Y", "2a", 0, 0, 0], ["Mg", "2a", 0, 0, 0.3405], ["Mg", "2a", 0, 0, 0.647], ["Mg", "2b", 0, 0.5, 0.2733], ["Mg", "4d", 0, 0.2949, 0.4966], ["Mg", "4d", 0, 0.3472, 0.9903], ["Zn", "2b", 0, 0.5, 0.709], ["Zn", "8e", 0.2502, 0.2439, 0.2439]], "relaxed_in": "r²SCAN", "before_relaxation": {"source": "a calculated one from the Alexandria database", "space_group": "Imm2", "cell": {"a": 5.514, "b": 9.508, "c": 9.646}, "sites": [["Y", "2a", 0, 0, 0], ["Mg", "2a", 0, 0, 0.3408], ["Mg", "2a", 0, 0, 0.6486], ["Mg", "2b", 0, 0.5, 0.2731], ["Mg", "4d", 0, 0.2958, 0.4967], ["Mg", "4d", 0, 0.3462, 0.9904], ["Zn", "2b", 0, 0.5, 0.7101], ["Zn", "8e", 0.2499, 0.2442, 0.2439]]}}, "notes_on_the_results": {"notes": ["The relaxed crystal is itself among the listed phases, one from Alexandria.", "No lower state came from starting with parallel spins."]}, "run_times": {"relaxation_and_ground_state": ["The learned potential PET-MAD, first guess at the structure, which DFT may not use (13 atoms): 11 s on 4 vCPUs (AMD EPYC).", "r²SCAN single point, 4 runs (13 atoms): from 12 s (144 k-points, light settings) to 23 s (144 k-points, spin-polarised, light settings) on 4 vCPUs (AMD EPYC), summing to 72 s.", "r²SCAN single point (13 atoms, 360 k-points): 12 s on 16 vCPUs (AMD EPYC).", "r²SCAN relaxation (13 atoms, 160 k-points, 4 steps): 14 s on 16 vCPUs (AMD EPYC).", "r²SCAN single point with band energies (13 atoms, 160 k-points, bands at 145 k-points): 18 s on 16 vCPUs (AMD EPYC).", "Together these used 17 vCPU-minutes."]}}